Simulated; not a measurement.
{"formula": "RbInO", "space_group": "Cmcm", "property": "relaxed structure and formation energy", "method": {"name": "r²SCAN", "program": "dft", "known_error": "On oxides and halides in our tests, it missed measured formation enthalpies by 0.07 eV per atom and volumes by 1% on average. Its competing phases and elements may have used any of our builds. Put on one zero, their energies agreed within 0.13 meV per atom in nine of ten, but about one magnetic run in fifty ended in another state."}, "notes": ["A learned potential took the relaxation's first steps, and DFT finished it. No distortion of lower symmetry was looked for, except any that an order of spins or orbitals brings, so the crystal may be unstable against one.", "The hull is built from a list of measured and predicted phases of these elements, in the same method. Most of those were relaxed by a learned potential and then loosely by DFT, which in a few left the potential's cell as it was.", "The states at the Fermi level are averaged over about 0.1 eV.", "The formation energy is relative to bcc Rb, tetragonal In and O₂ molecules."], "caution": "Some of these results are doubtful; see the notes after them.", "values": {"formation_energy_eV_per_atom": -1.227, "energy_above_hull_meV_per_atom": 22, "cohesive_energy_eV_per_atom": 3.22, "band_gap_eV": 0.0, "states_at_fermi_level_per_eV_per_atom": 0.08, "unenhanced_sommerfeld_coefficient_mJ_per_K2_per_mol_of_atoms": 0.19, "density_g_per_cm3": 5.4, "volume_Å3_per_atom": 22.16, "magnetic_order": "none", "dimensions_of_bonding": 3, "is_polar": false, "nearest_neighbours_Å": {"In–O": 2.19, "Rb–O": 2.86}, "neighbours": {"Rb": "4 O at 2.86 Å [RbO₄, with angles of 73, 99 and 156°]", "In": "2 O at 2.19 Å (102° apart) and 2 In at 3.11 Å", "O": "2 In at 2.19 Å (102° apart) and 4 Rb at 2.86 Å [OIn₂Rb₄ octahedron, angles 73 to 102°]"}, "shortest_distances_of_other_pairs_Å": {"Rb–Rb": 3.39, "Rb–In": 3.68}, "lowest_mixture_of_other_formulas": [{"formula": "RbInO2", "space_group": "R-3m", "share_of_atoms": 0.485, "formation_energy_eV_per_atom": -1.737, "structure_is_by_analogy": true}, {"formula": "Rb2In3", "space_group": "I4/mmm", "share_of_atoms": 0.303, "formation_energy_eV_per_atom": -0.273, "structure_is_from": "the Materials Project"}, {"formula": "Rb3InO3", "space_group": "P2_1/c", "share_of_atoms": 0.212, "formation_energy_eV_per_atom": -1.525, "structure_is_from": "the Materials Project"}], "energy_above_that_mixture_meV_per_atom": 22}, "structure": {"cell": {"a": 3.392, "b": 13.98, "c": 5.608}, "sites": [["Rb", "4c", 0, 0.1886, 0.25], ["In", "4c", 0, 0.452, 0.25], ["O", "4c", 0, 0.8532, 0.25]], "relaxed_in": "r²SCAN", "before_relaxation": {"source": "a calculated one from the Alexandria database", "space_group": "Cmcm", "cell": {"a": 3.46, "b": 14.111, "c": 5.752}, "sites": [["Rb", "4c", 0, 0.187, 0.25], ["In", "4c", 0, 0.4507, 0.25], ["O", "4c", 0, 0.8516, 0.25]]}}, "notes_on_the_results": {"notes": ["Another structure of this formula, one built by analogy with a form of RbTlO, in space group C2/m, lies 13 meV per atom below the crystal. That structure has a formation energy of −1.241 eV per atom and 25.1 Å³ per atom, and is listed with 6 atoms in its primitive cell. On its own mesh of k-points, that structure's gap is 1.0 eV in r²SCAN (a full calculation, which looks between those k-points, may find it up to 1 eV narrower, or closed).", "No moments survive from a start with parallel spins.", "It has no gap, as the valence and conduction bands overlap, by at least 0.31 eV.", "Its bands, in r²SCAN, touch or overlap only slightly, and that functional can close a real gap."]}, "run_times": {"relaxation_and_ground_state": ["The learned potential PET-MAD, first guess at the structure, which DFT may not use (6 atoms): 14 s on 4 vCPUs (AMD EPYC).", "r²SCAN single point, 4 runs (6 atoms): from 6 s (240 k-points, light settings) to 9 s (80 k-points, spin-polarised) on 4 vCPUs (AMD EPYC), summing to 30 s.", "r²SCAN relaxation (6 atoms, 360 k-points, 5 steps): 7 s on 16 vCPUs (Intel Xeon).", "r²SCAN single point with band energies, 2 runs (6 atoms, 360 k-points): 6 s (bands at 268 k-points) and 12 s (bands at 872 k-points) on 16 vCPUs.", "r²SCAN single point with band energies, 2 runs (6 atoms, 360 k-points): 7 s (bands at 11 k-points) and 8 s (bands at 15 k-points) on 4 vCPUs (AMD EPYC).", "Together these used 11 vCPU-minutes."]}}